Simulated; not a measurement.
{"formula": "LaNiGa2Al4", "space_group": "P4/mmm", "property": "electric field gradients and quadrupole couplings", "method": {"name": "r²SCAN", "program": "our DFT code", "known_error": "In our tests on 74 crystals, 83 quadrupole couplings of various elements lay typically 10% from the measured ones, and within 25% four times in five, though small ones can be far off."}, "notes": ["The gradients are for atoms at rest. Vzz is the tensor's principal value of largest size. A coupling is the size of eQVzz/h, for the isotope's tabulated quadrupole moment Q (Stone, IAEA, INDC(NDS)-0833, 2021).", "The gradient at Ni is less sure than the known error says. In our repeats of gradients over 0.3 × 10²¹ V/m² that passed our other checks, our DFT code's and VASP's sizes differed by over a quarter at 17 of 48 sites of Ni and 12 of 44 of Ir, against 4% of all others."], "caution": "Some of these results are doubtful; see the notes after them.", "values": {"sites": {"La": {"Vzz_1e21_V_per_m2": 7.61, "asymmetry": 0.0, "isotope": "139La", "quadrupole_coupling_size_MHz": 37.9, "highest_NQR_line_MHz": 8.12}, "Ni": {"Vzz_1e21_V_per_m2": -0.23, "asymmetry": 0.0, "isotope": "61Ni", "quadrupole_coupling_size_MHz": 0.917, "highest_NQR_line_MHz": 0.459}, "Ga": {"Vzz_1e21_V_per_m2": 0.37, "asymmetry": 0.0, "isotope": "69Ga", "quadrupole_coupling_size_MHz": 1.54, "highest_NQR_line_MHz": 0.768}, "Al": {"Vzz_1e21_V_per_m2": 2.34, "asymmetry": 0.15, "Vzz_axis": "at right angles to c", "isotope": "27Al", "quadrupole_coupling_size_MHz": 8.31, "highest_NQR_line_MHz": 2.48}}}, "structure": {"cell": {"a": 4.201, "c": 8.144}, "sites": [["La", "1a", 0, 0, 0], ["Ni", "1b", 0, 0, 0.5], ["Ga", "2h", 0.5, 0.5, 0.1498], ["Al", "4i", 0, 0.5, 0.3388]], "relaxed_in": "r²SCAN", "starting_structure": "a guess, made by putting other elements into another crystal's structure, and relaxing or resizing it with learned potentials"}, "ground_state": {"method": "r²SCAN", "program": "our DFT code", "energy_above_hull_meV_per_atom": 0, "magnetic_order": "none"}, "notes_on_the_results": {"notes": ["By Löwdin's projections, Al's p orbital along the axis of Vzz holds 0.60 electrons, and the two across it 0.77 each on average. These counts move charge from anions to cations, so they compare only between sites with like neighbours, and to about 0.03 electron. In our tests an imbalance of under 0.2 electron followed the gradient poorly.", "At La, Ni and Ga, a coarser mesh of k-points may change the gradient by up to a quarter, or by 0.04 × 10²¹ V/m² where it is small."]}, "run_times": {"this_property": ["Our DFT code, r²SCAN single point with electric field gradients (8 atoms, 2,744 k-points): 14 s on 16 vCPUs (AMD EPYC).", "Our DFT code, r²SCAN single point with electric field gradients (8 atoms, 1,280 k-points): 22 s on 4 vCPUs (AMD EPYC).", "Our DFT code, r²SCAN single point (8 atoms, 576 k-points): 24 s on 4 vCPUs (AMD EPYC).", "Together these used 6.8 vCPU-minutes."]}}